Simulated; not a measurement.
{"formula": "Cr3PdB3", "space_group": "Cmcm", "property": "electric field gradients and quadrupole couplings", "method": {"name": "r²SCAN", "program": "our DFT code", "known_error": "In our tests on 74 crystals, none a known magnet or with a U, 83 quadrupole couplings lay typically 10% from the measured ones, but small ones can be far off, and in four salts with nearly degenerate d orbitals Fe's Mössbauer splittings were mostly 1.6 to 3 times too large."}, "notes": ["The gradients are for atoms at rest. Vzz is the tensor's principal value of largest size. A coupling is the size of eQVzz/h, for the isotope's tabulated quadrupole moment Q (Stone, IAEA, INDC(NDS)-0833, 2021). A site's number counts its element's sites in the structure's order.", "The gradient at Pd is what is left of large parts that cancel. In our repeats of gradients over 0.3 × 10²¹ V/m² that passed our other checks, our DFT code's and VASP's sizes differed by over a quarter at 3 of 36 sites of Pd and 12 of 55 of Pt.", "The gradients are those of the magnetic state, whose order, uneven filling of the orbitals or slight distortion can give a site a gradient or an asymmetry that the structure's symmetry forbids. Where it makes a site's atoms differ, the largest is given. An NQR line leaves out the hyperfine field of that order, which would split it.", "The remaining notes are on the crystal's structure and ground state.", "r²SCAN puts the magnetic metals Cr, Fe and Co too low in energy beside many of their compounds, so one that has been made can seem unstable, most of all where that element is among its competing phases.", "r²SCAN can give a metal moments that are too large, or that the real one lacks, and can choose the wrong order."], "caution": "Some of these results are doubtful; see the notes after them.", "structure": {"cell": {"a": 3.176, "b": 8.191, "c": 10.811}, "sites": [["Cr", "4c", 0, 0.0037, 0.25], ["Cr", "8f", 0, 0.2906, 0.1189], ["Pd", "4a", 0, 0, 0], ["B", "4c", 0, 0.7155, 0.25], ["B", "8f", 0, 0.4038, 0.6168]], "relaxed_in": "r²SCAN", "starting_structure": "a guess, made by putting other elements into a known structure and scaling its cell"}, "values": {"sites": {"Cr1": {"Vzz_1e21_V_per_m2": -0.28, "asymmetry": 0.9, "isotope": "53Cr", "quadrupole_coupling_size_MHz": 1.01, "highest_NQR_line_MHz": 0.569}, "Cr2": {"Vzz_1e21_V_per_m2": 1.31, "asymmetry": 0.12, "isotope": "53Cr", "quadrupole_coupling_size_MHz": 4.75, "highest_NQR_line_MHz": 2.38}, "Pd": {"Vzz_1e21_V_per_m2": 6.48, "asymmetry": 0.64, "isotope": "105Pd", "quadrupole_coupling_size_MHz": 103, "highest_NQR_line_MHz": 29.0}, "B1": {"Vzz_1e21_V_per_m2": -0.27, "asymmetry": 0.11, "Vzz_axis": "along c", "isotope": "11B", "quadrupole_coupling_size_MHz": 0.268, "highest_NQR_line_MHz": 0.134}, "B2": {"Vzz_1e21_V_per_m2": 0.44, "asymmetry": 0.26, "Vzz_axis": "at 63° to its shortest bond (to B)", "isotope": "11B", "quadrupole_coupling_size_MHz": 0.436, "highest_NQR_line_MHz": 0.22}}}, "ground_state": {"method": "r²SCAN", "program": "our DFT code", "energy_above_hull_meV_per_atom": 191, "magnetic_order": "antiferromagnetic"}, "notes_on_the_results": {"notes": ["By Löwdin's projections, B1's p orbital along the axis of Vzz holds 0.89 electrons, and the two across it 0.94 each on average; B2's p orbital along the axis of Vzz holds 0.87 electrons, and the two across it 0.91 each on average. These counts move charge from anions to cations, so they compare only between sites with like neighbours, and to about 0.03 electron. In our tests an imbalance of under 0.2 electron followed the gradient poorly.", "At Cr1, Cr2 and Pd, a coarser mesh of k-points may change the gradient by up to a quarter, or by 0.04 × 10²¹ V/m² where it is small.", "Where the asymmetry is near 1, Vzz's sign and axis say little."]}, "run_times": {"this_property": ["Our DFT code, r²SCAN single point with electric field gradients, 2 runs (14 atoms, spin-polarised): 51 s (648 k-points) and 1.8 min (1,280 k-points) on 16 vCPUs (AMD EPYC).", "Our DFT code, r²SCAN single point (14 atoms, 648 k-points, spin-polarised): 68 s on 16 vCPUs (AMD EPYC).", "Together these used 61 vCPU-minutes."]}}